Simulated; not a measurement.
{"step": "ZrI3* → ZrI2* + I*", "face": "D0₂₃-ZrAl₃(110)", "about": "Part of a network of reactions for the thermal atomic layer deposition of ZrAl3 on itself. The slab was cut from the crystal at rev-vdW-DF2's lattice (a = 4.007, c = 17.296 Å), and is 8.6 Å thick, with its lowest 57% of atoms held and Al outermost. In rev-vdW-DF2 it had the lowest surface energy of 26 endings of 5 low-index faces that aren't polar, each in its smallest cell, at chemical potentials midway between those of the film's equilibria with its two neighbouring solids. In rev-vdW-DF2's tests of this slab with Cl, CO and an adatom, a finer k-mesh than the energies' moved an energy of adsorption by up to 0.03 eV (1.9%), a wider cell (where the site was the same) by 0.01 eV (0.7%), and more held layers by 0.05 eV (3.6%), where the percentages are of those energies' mean size. The film is taken to be this form of the crystal, though it may grow in another, or be amorphous.", "method": "Plane-wave PAW DFT in our DFT code. rev-vdW-DF2 made the structures and vibrations, from starts that learned potentials proposed, and r²SCAN+rVV10, optB88-vdW and RPBE are single points on those structures. optB88-vdW is close kin to rev-vdW-DF2, so their agreement shows little, and RPBE has no dispersion, so it binds large fragments too weakly. A star marks what is adsorbed. Each fragment is alone in its cell on a clean face, where a film that grows is crowded and rough. Energies are electronic, with no zero-point energy unless they say so. The slab is Al66Zr18, with its lowest 48 atoms held, in a cell of 1.47 nm² by 25 Å, with a dipole correction. Its k-mesh is 2×2 shifted for structures and 3×3 shifted for energies, which are extrapolated from a Gaussian smearing of 0.2 eV. Each energy had a search for lower electronic states. rev-vdW-DF2's also tested for a magnet, and the other methods have spin only where it found one. Wavenumbers are with the slab held still, so by the reduced mass the stretch of a bond to one of its atoms is too low, by up to about half where that atom is much the lighter. Reactants and products are each at their lowest found, and apart, from runs that aren't among those timed here. Atoms count as bonded within 1.22 times the sum of their covalent radii plus 0.1 Å, and hollows of different stacking aren't told apart.", "search": "The learned potential PET-MAD began 18 scans and 40 guesses with the bonds half made, and refined the lowest, which it also tried at 24 other places. Another learned potential climbed from 32 copies of the lowest tops. DFT tried 4 of the lowest paths, and a lower one may exist. Moves between sites and conformers are taken to be faster than the step. One calculator jumped between all these structures, which is the likely cause of any warning on its trajectory's energy.", "known_errors": ["Against 15 barriers of small molecules on Ru, Rh, Ir and NiAl, derived from measurements (three are those of functionals that match molecular beams, one of them RPBE), the mean absolute error was 0.41 eV (46% of the mean size) in rev-vdW-DF2, 0.50 (55%) in r²SCAN+rVV10, 0.35 (39%) in optB88-vdW and 0.16 (18%) in RPBE. On average rev-vdW-DF2 put the 7 from the gas 0.56 eV (77%) too low, the 5 splittings on the surface 0.29 eV (31%) too low and the 3 recombinations 0.28 eV (22%) too high. In rev-vdW-DF2, 29 differences between them of over 0.2 eV (0.87 on average) were 58% off, and 86% had the right sign. So rev-vdW-DF2 missed our pass mark (0.2 eV and 25%, with differences under 50% off and 85% right in sign). RPBE met it. Trends between faces are barely tested. No measured case had a halogen, a precursor or a large ligand, or was on Mo or a silicide.", "In all 26 whole reactions that were checked against tabulated enthalpies (of metal halides, carbonyls and RuO₄), all four methods put the way from the gaseous precursor to the film too far uphill, by a mean 1.6 to 1.9 eV a molecule (47% to 57% of the mean size). Their spread doesn't show this error, and how it's shared among the steps is unknown.", "A random 162 steps were searched again on PET-MAD alone, about three times as hard and from another seed. In rev-vdW-DF2 its top was over 0.1 eV lower (about 14% of a typical barrier) in 24, and that much higher in 11. Only 10 of the lower ones were converged saddles that lead to the products, and those were at most 0.5 eV lower.", "As a test of the program alone, VASP made r²SCAN+rVV10 single points on the same structures for 1099 steps of smaller fragments without spin. Its barriers differed from our DFT code's by a mean 0.004 eV (0.6% of their mean size), and by at most 0.03."], "outcome": "The top is a saddle that was converged on DFT's forces, with a negative curvature along its mode. DFT relaxations from its two sides gave the structures before and after it. Those could stop at 0.05 eV/Å, so either may be a shelf and no true minimum.", "top_above_the_reactants_eV": {"rev-vdW-DF2": 0.2, "r²SCAN+rVV10": 0.23, "optB88-vdW": 0.21, "RPBE": 0.23, "range": "0.03 eV, 14% of their mean size (0.03 eV without RPBE)"}, "reaction_energy_eV": {"rev-vdW-DF2": -0.31, "r²SCAN+rVV10": -0.35, "optB88-vdW": -0.31, "RPBE": -0.46, "range": "0.15 eV, 42% of their mean size (0.04 eV without RPBE)", "signs": "agree"}, "rates": {"about": "By transition-state theory, at kT/h over the highest in free energy of the top and the two sides, with no tunnelling, diffusion or count of equivalent paths. Where two fragments meet, a constant is per site, and is to be multiplied by both coverages. The adsorbate's atoms vibrate harmonically on a rigid slab, with imaginary modes and those under 50 cm⁻¹ raised to that, which understates the entropy of what is loosely bound.", "°C": [200, 300, 400], "forward": {"rev-vdW-DF2_zero_point_change_to_the_top_eV": 0.0, "rev-vdW-DF2_prefactor_over_the_top_at_300_°C_per_s": "1.4e+12", "log10_rate_constant_per_s": {"rev-vdW-DF2": [10.1, 10.4, 10.7], "r²SCAN+rVV10": [9.7, 10.2, 10.5], "optB88-vdW": [10.0, 10.3, 10.6], "RPBE": [9.7, 10.1, 10.4], "range": [0.4, 0.3, 0.3], "range_without_RPBE": [0.4, 0.2, 0.2]}}, "backward": {"rev-vdW-DF2_zero_point_change_to_the_top_eV": -0.01, "rev-vdW-DF2_prefactor_over_the_top_at_300_°C_per_s": "1.9e+12", "log10_rate_constant_per_s": {"rev-vdW-DF2": [6.9, 7.9, 8.5], "r²SCAN+rVV10": [6.2, 7.2, 8.0], "optB88-vdW": [6.8, 7.8, 8.5], "RPBE": [5.0, 6.3, 7.2], "range": [1.9, 1.6, 1.3], "range_without_RPBE": [0.7, 0.7, 0.5]}}}, "in_rev-vdW-DF2": {"apart": {"ZrI3*": "Zr to 5 Al; I to 1 Al (×3)", "ZrI2*": "Zr to 5 Al; I to 1 Al (×2)", "I*": "I to 2 Al"}, "along_the_path": {"before": {"eV_against_the_top_on_the_structures_mesh": -0.13, "parting_Zr1–I3_Å": 2.93, "bonded": "Zr to 4 Al and 1 Zr; I to 1 Al (×3)"}, "top": {"eV_against_the_top_on_the_structures_mesh": 0.0, "parting_Zr1–I3_Å": 3.63, "bonded": "Zr to 4 Al and 1 Zr; I to 1 Al (×2); I to 2 Al"}, "after": {"eV_against_the_top_on_the_structures_mesh": -0.01, "parting_Zr1–I3_Å": 4.01, "bonded": "Zr to 4 Al and 1 Zr; I to 1 Al (×2); I to 2 Al"}}, "at_the_top": {"bonds_to_the_slab_Å": {"Zr1–Al(s)": [2.87, 3.03, 3.1, 3.12], "Zr1–Zr(s)": [2.92], "I2–Al(s)": [2.91], "I3–Al(s)": [2.75, 2.94], "I4–Al(s)": [2.9]}, "own_bonds_Å": {"Zr1–I2": 2.84, "Zr1–I4": 2.84}, "bader_charge_e": -0.83, "bader_charges_e": {"Zr1": 1.08, "I2": -0.6, "I3": -0.7, "I4": -0.61}, "work_function_eV": {"clean": 4.21, "with_it": 4.28}, "d_band_centre_of_the_bonded_atoms_when_clean_eV": 1.24, "largest_move_of_a_slab_atom_Å": 0.23, "wavenumbers_cm-1": "22i 26 29 38 46 56 67 83 100 105 173 206", "structure_Å": "Zr1 0.00 0.00 1.41; I2 -0.14 -2.50 2.74; I3 3.46 0.37 2.42; I4 -0.21 2.55 2.64; Zr(s) 0.27 -0.15 -1.50; Al(s) 2.67 -0.71 0.01; Al(s) 0.76 -2.66 -0.02; Al(s) -2.41 0.39 -0.09; Al(s) -0.36 2.50 -0.25; Al(s) 4.75 1.46 0.01"}}, "run_times": ["a search for a fragment's poses with the learned potential PET-MAD (88 atoms): 295 s on 16 vCPUs (AMD EPYC).", "a search for a step's saddles with the learned potential PET-MAD (88 atoms): 601 s on 16 vCPUs (Intel Xeon).", "rev-vdW-DF2 search for a saddle and its ends in our DFT code, with the learned potential PET-MAD choosing the steps, 2 runs (88 atoms): 502 to 834 s each on 16 vCPUs (AMD EPYC, Intel Xeon).", "rev-vdW-DF2 relaxation of a slab in our DFT code (84 atoms): 34 s on 16 vCPUs (Intel Xeon).", "rev-vdW-DF2 single point on a slab in our DFT code, with a search for lower electronic states, 3 runs (84 to 88 atoms): 63 to 823 s each on 16 vCPUs (AMD EPYC, Intel Xeon).", "r²SCAN+rVV10 single point on a slab in our DFT code, with a search for lower electronic states, 2 runs (84 to 88 atoms): 99 to 116 s each on 16 vCPUs (AMD EPYC).", "optB88-vdW single point on a slab in our DFT code, with a search for lower electronic states, 2 runs (84 to 88 atoms): 56 to 131 s each on 16 vCPUs (AMD EPYC, Intel Xeon).", "RPBE single point on a slab in our DFT code, with a search for lower electronic states, 2 runs (84 to 88 atoms): 31 to 78 s each on 16 vCPUs (AMD EPYC, Intel Xeon).", "searches for saddles and their ends with a learned potential, and not DFT (88 atoms): 20 s on one shared H100.", "rev-vdW-DF2 force constants of an adsorbate by finite differences in our DFT code (88 atoms): 342 s on 16 vCPUs (Intel Xeon)."]}